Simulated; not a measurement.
{"formula": "Ce2MnScS6", "space_group": "R3", "property": "band gap", "method": {"name": "HSE06, without phonons or spin–orbit coupling", "program": "dft", "known_error": "In our tests on 44 magnetic insulators of 3d metals, HSE06 missed the measured gap, mostly an edge of absorption, by 0.7 eV on average, and was usually too wide."}, "notes": ["The least direct gap is taken within one spin.", "HSE06's band edges were sought on its k-mesh, at points where the ground state's bands lie at or near their edges, and where its own levels pointed to a narrower gap. So a place that symmetry doesn't fix is usually taken from those bands, and is only rough.", "HSE06 can hold up moments and open a false gap in a compound that is really a metal, as many with one d electron or a mixed valence are.", "Coordinates of k are in the reciprocal axes of the conventional cell.", "The remaining notes are on the crystal's structure and ground state.", "r²SCAN leaves the 4f electron of trivalent Ce at the Fermi level, which can make an insulator a metal. A partly filled 4f shell has several states in r²SCAN, and a calculation can end in one that is up to 0.1 eV per atom above the lowest.", "Without a U, r²SCAN can turn an insulating sulfide or selenide with moments into a metal, as r²SCAN did GaV₄S₈ in our tests, though most such metals had no gap in HSE06 either.", "r²SCAN can give a metal moments that are too large, or that the real one lacks, and can choose the wrong order."], "caution": "The crystal's structure or ground state is in some doubt; see the notes after the results.", "structure": {"cell": {"a": 6.777, "c": 17.693}, "sites": [["Ce", "3a", 0, 0, 0], ["Ce", "3a", 0, 0, 0.4948], ["Mn", "3a", 0, 0, 0.2046], ["Sc", "3a", 0, 0, 0.7005], ["S", "9b", 0.0517, 0.3493, 0.2739], ["S", "9b", 0.0603, 0.7135, 0.7748]], "relaxed_in": "r²SCAN", "starting_structure": "a calculated one from the Alexandria database"}, "values": {"band_gap_eV": 1.37, "gap_type": "indirect, but nearly direct", "valence_top_at": "zone-boundary point k = (0.5, 0, 0.5)", "conduction_bottom_at": "near k = (0.37, 0.22, 0.28)", "least_direct_gap_eV": 1.38, "least_direct_gap_at": "zone-boundary point k = (0.5, 0, 0.5)"}, "ground_state": {"method": "r²SCAN", "program": "dft", "energy_above_hull_meV_per_atom": 90, "band_gap_eV": 0.0, "magnetic_order": "ferromagnetic", "kind_of_order_is_decided_in_this_method": false}, "notes_on_the_results": {"notes": ["At their nearest, the two edges' k-points lie 0.22 Å⁻¹ apart.", "Both edges belong to the majority spin.", "The structure was relaxed as a metal's, since r²SCAN leaves it no gap.", "The remaining notes are on the crystal's structure and ground state.", "The magnetic order is undecided, since the lowest states are too close to rank with confidence."]}, "run_times": {"this_property": ["HSE06 single point with band energies (10 atoms, 4×4×4 k-mesh, bands at 3 k-points, spin-polarised): 7.5 min on 16 vCPUs (Intel Xeon)."]}}